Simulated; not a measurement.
{"formula": "WCoNi6", "space_group": "Fmmm", "property": "magnetic moments under pressure", "method": {"name": "r²SCAN, from cells of slightly less and more volume with the shape and atoms relaxed, at 0 K", "program": "dft", "known_error": "In our tests of r²SCAN on three strongly magnetic metals, the net moment's fall with pressure was within 12% of the measured one in two of them, but three times too small in YFe₂, and in 29 crystals whose d ln m/d ln V was 1 or more, another meta-GGA found no magnetic order in half, and typically differed by a factor of two in the rest."}, "notes": ["The values leave out spin–orbit coupling.", "The remaining notes are on the crystal's structure and ground state.", "r²SCAN puts the magnetic metals Cr, Fe and Co too low in energy beside many of their compounds, so one that has been made can seem unstable, most of all where that element is among its competing phases.", "r²SCAN can give a metal moments that are too large, or that the real one lacks, and can choose the wrong order."], "caution": "The crystal's structure or ground state is in some doubt; see the notes after the results.", "values": {"log_moment_slope_with_log_volume": 1.83, "hydrostatic_bulk_modulus_GPa": 237}, "structure": {"cell": {"a": 5.04, "b": 7.112, "c": 9.917}, "sites": [["W", "4a", 0, 0, 0], ["Co", "4b", 0, 0, 0.5], ["Ni", "8i", 0, 0, 0.2521], ["Ni", "16j", 0.25, 0.25, 0.1263]], "relaxed_in": "r²SCAN", "starting_structure": "a calculated one from the Alexandria database"}, "ground_state": {"method": "r²SCAN", "program": "dft", "energy_above_hull_meV_per_atom": 79, "magnetic_order": "antiferromagnetic"}, "notes_on_the_results": {"notes": ["With 2% less and more volume (steps of 0.02 in ln V), and the shape and atoms relaxed, in the same magnetic order, the pressure changes by +4.97 and −4.51 GPa, which is a bulk modulus of 237 GPa. Each 1% of volume changes a by 0.36%, b by 0.33% and c by 0.32%.", "The integral of the spin density's size, which is 0.44 μB per atom, changes by −3.59% when squeezed and by +3.73% when stretched, so d ln m/d ln V is 1.83.", "The remaining notes are on the crystal's structure and ground state.", "In its magnetic order, a distortion strains the crystal by up to 0.2%, which is averaged out in the structure that is given."]}, "run_times": {"this_property": ["r²SCAN relaxation in a fixed cell, 11 runs (16 atoms, 560 k-points, spin-polarised): from 3.4 min (1 step) to 9.5 min (4 steps) on 16 vCPUs (Intel Xeon), summing to 63 min."]}}